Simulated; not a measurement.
{"formula": "In2PaVO8", "space_group": "Cmmm", "property": "band gap", "method": {"name": "HSE06, without phonons or spin–orbit coupling, but for the values that name the coupling", "program": "dft", "known_error": "In our three tests on gaps that end in an empty f level, HSE06 without spin–orbit coupling lay 0 to 1.1 eV above the measured optical gap."}, "notes": ["The change that spin–orbit coupling makes to the gap is from HSE06 made self-consistent with it.", "The remaining notes are on the crystal's structure and ground state.", "Few compounds of Pa have been made, so a missing competing phase is likelier than usual."], "values": {"band_gap_eV": 2.82, "gap_type": "direct", "valence_top_at": "Γ", "conduction_bottom_at": "Γ", "least_direct_gap_eV": 2.82, "band_gap_with_spin_orbit_eV": 2.7, "least_direct_gap_with_spin_orbit_eV": 2.7}, "structure": {"cell": {"a": 6.772, "b": 6.866, "c": 6.498}, "sites": [["In", "4k", 0, 0, 0.2652], ["Pa", "2b", 0.5, 0, 0], ["V", "2c", 0.5, 0, 0.5], ["O", "4g", 0.1918, 0, 0], ["O", "4h", 0.2235, 0, 0.5], ["O", "8n", 0, 0.3173, 0.2805]], "relaxed_in": "r²SCAN", "starting_structure": "a calculated one from the Alexandria database"}, "ground_state": {"method": "r²SCAN", "program": "dft", "energy_above_hull_meV_per_atom": 97, "band_gap_eV": 1.75, "band_gap_with_spin_orbit_eV": 1.68, "magnetic_order": "none"}, "run_times": {"this_property": ["HSE06 single point, 2 runs (12 atoms): 17 s (32 k-points) and 34 s (64 k-points) on 16 vCPUs (Intel Xeon).", "HSE06+SOC single point (12 atoms, 32 k-points): 99 s on 16 vCPUs (Intel Xeon).", "Together these used 40 vCPU-minutes."]}}